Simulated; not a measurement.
{"material": "amorphous Y₀.₇Si₀.₃O₁.₄₁N₀.₁₆ on GaN", "family": "amorphous insulators on GaN and silicon carbide", "design": {"channel": "GaN", "host": "Y", "guest": "Si", "share": 0.3, "nitrogen": 0.1}, "what": "one periodic stack of amorphous Y₀.₇Si₀.₃O₁.₄₁N₀.₁₆ and GaN(0001), with two interfaces", "formula": "Ga120Y30H18N128O68Si13", "method": "Quenched from the melt with the learned potential PET-MAD, and partly relaxed in r²SCAN with the channel's inner planes held. The barriers use this stack's line-up, HSE06 edges for the channel, and dielectric-dependent PBE0 edges for the vibrating glass. The channel is two mirrored halves, whose backs are capped with hydrogen and face each other across a gap.", "check_against_measurements": {"summary": "Barriers for holes were compared with 18 photoemission values from three groups, mostly of simple oxides on GaN. A change of insulator within one group's values was 0.63 eV off, against 1.03 eV for predicting no change, but among the metal oxides alone it was hardly better than predicting no change. Barriers for electrons failed the same check (1.6 eV off, no better than no change), and oxynitrides, the interface's own dipole and the other properties are unchecked.", "properties": {"barrier for holes": {"bar": "missed, with an error in a change of 0.63 eV, where 0.5 was allowed and predicting no change gives 1.03", "least_change_taken_as_resolved": "0.65 eV"}}, "failed": {"barrier for electrons": "an error in a change of 1.63 eV, against a bar of 0.50 and 1.60 for predicting no change"}}, "known_limit": "Against 12 measured cases on GaN and SiC, ten of this method's conduction edges were within about 0.8 eV, as often high as low. MgO's was about 3 eV too low, and that of an oxide of Al and Ti 1.5 eV too high. So a change in the barrier for electrons between insulators was no better than predicting none.", "caveats": ["By our own rule, a cell is partly crystallised if its cations' strongest Bragg peak is over half a perfect crystal's. Glassy ones have 0.15 to 0.4 of it, and some lie between.", "The hybrid's gaps of these glasses can miss those of real films by about 2 eV either way. Silica's is 9.9 eV against a measured 8.9 (Afanas'ev and Stesmans, 2000), and MgO's barriers on GaN are 2.3 eV for holes and 0.1 for electrons, against a measured 1.2 and 2.8 (Supardan and colleagues, 2019)."], "quench_ps": 13.8, "partly_crystallised": false, "strongest_bragg_peak_of_the_cations": 0.279, "barriers_ev": {"electrons": 2.484, "holes": 0.069}, "r2scan_gap_at_one_k_point_ev": 1.225, "largest_force_left_ev_angstrom": 0.121, "structure_from_learned_potential": {"lattice_angstrom": [[9.567, 5.524, 0.0], [-9.567, 5.524, 0.0], [0.0, 0.0, 46.998]], "sites_fractional": [["Ga", 0.0067, 0.5035, 0.6008], ["Ga", 0.1692, 0.8299, 0.5953], ["Ga", 0.0074, 0.0006, 0.5978], ["Ga", 0.1682, 0.3338, 0.5958], ["Ga", 0.342, 0.6667, 0.5979], ["Ga", 0.3342, 0.1639, 0.5981], ["Ga", 0.5057, 0.4963, 0.5961], ["Ga", 0.6699, 0.8326, 0.5894], ["Ga", 0.5023, 0.0011, 0.5917], ["Ga", 0.6683, 0.3336, 0.5964], ["Ga", 0.8415, 0.6664, 0.6021], ["Ga", 0.8349, 0.1722, 0.5966], ["N", 0.1739, 0.6649, 0.5842], ["N", 0.3337, 0.9986, 0.5821], ["N", 0.1697, 0.1671, 0.5831], ["N", 0.3403, 0.501, 0.5832], ["N", 0.5034, 0.8327, 0.5815], ["N", 0.5003, 0.3276, 0.5831], ["N", 0.6744, 0.6668, 0.5844], ["N", 0.8383, 0.0033, 0.5851], ["N", 0.6706, 0.1701, 0.5815], ["N", 0.8375, 0.5006, 0.5852], ["N", 0.9995, 0.8299, 0.5837], ["N", 0.0006, 0.336, 0.5836], ["Ga", 0.167, 0.6655, 0.5423], ["Ga", 0.3321, 0.0002, 0.541], ["Ga", 0.1677, 0.167, 0.5418], ["Ga", 0.3341, 0.5002, 0.5418], ["Ga", 0.4983, 0.8321, 0.5401], ["Ga", 0.4995, 0.3314, 0.5416], ["Ga", 0.6683, 0.6643, 0.5415], ["Ga", 0.8365, 0.0029, 0.5413], ["Ga", 0.6681, 0.1685, 0.5407], ["Ga", 0.8348, 0.5007, 0.543], ["Ga", 0.9989, 0.832, 0.5423], ["Ga", 0.0004, 0.335, 0.5421], ["N", 0.0, 0.5, 0.5281], ["N", 0.1667, 0.8333, 0.5281], ["N", 0.0, 0.0, 0.5281], ["N", 0.1667, 0.3333, 0.5281], ["N", 0.3333, 0.6667, 0.5281], ["N", 0.3333, 0.1667, 0.5281], ["N", 0.5, 0.5, 0.5281], ["N", 0.6667, 0.8333, 0.5281], ["N", 0.5, 0.0, 0.5281], ["N", 0.6667, 0.3333, 0.5281], ["N", 0.8333, 0.6667, 0.5281], ["N", 0.8333, 0.1667, 0.5281], ["Ga", 0.0, 0.5, 0.4865], ["Ga", 0.1667, 0.8333, 0.4865], ["Ga", 0.0, 0.0, 0.4865], ["Ga", 0.1667, 0.3333, 0.4865], ["Ga", 0.3333, 0.6667, 0.4865], ["Ga", 0.3333, 0.1667, 0.4865], ["Ga", 0.5, 0.5, 0.4865], ["Ga", 0.6667, 0.8333, 0.4865], ["Ga", 0.5, 0.0, 0.4865], ["Ga", 0.6667, 0.3333, 0.4865], ["Ga", 0.8333, 0.6667, 0.4865], ["Ga", 0.8333, 0.1667, 0.4865], ["N", 0.1667, 0.6667, 0.4728], ["N", 0.3333, 1.0, 0.4728], ["N", 0.1667, 0.1667, 0.4728], ["N", 0.3333, 0.5, 0.4728], ["N", 0.5, 0.8333, 0.4728], ["N", 0.5, 0.3333, 0.4728], ["N", 0.6667, 0.6667, 0.4728], ["N", 0.8333, 1.0, 0.4728], ["N", 0.6667, 0.1667, 0.4728], ["N", 0.8333, 0.5, 0.4728], ["N", 0.0, 0.8333, 0.4728], ["N", 1.0, 0.3333, 0.4728], ["Ga", 0.1667, 0.6667, 0.4312], ["Ga", 0.3333, 1.0, 0.4312], ["Ga", 0.1667, 0.1667, 0.4312], ["Ga", 0.3333, 0.5, 0.4312], ["Ga", 0.5, 0.8333, 0.4312], ["Ga", 0.5, 0.3333, 0.4312], ["Ga", 0.6667, 0.6667, 0.4312], ["Ga", 0.8333, 1.0, 0.4312], ["Ga", 0.6667, 0.1667, 0.4312], ["Ga", 0.8333, 0.5, 0.4312], ["Ga", 0.0, 0.8333, 0.4312], ["Ga", 1.0, 0.3333, 0.4312], ["N", 0.0, 0.5, 0.4176], ["N", 0.1667, 0.8333, 0.4176], ["N", 0.0, 0.0, 0.4176], ["N", 0.1667, 0.3333, 0.4176], ["N", 0.3333, 0.6667, 0.4176], ["N", 0.3333, 0.1667, 0.4176], ["N", 0.5, 0.5, 0.4176], ["N", 0.6667, 0.8333, 0.4176], ["N", 0.5, 0.0, 0.4176], ["N", 0.6667, 0.3333, 0.4176], ["N", 0.8333, 0.6667, 0.4176], ["N", 0.8333, 0.1667, 0.4176], ["Ga", 0.0, 0.5, 0.3759], ["Ga", 0.1667, 0.8333, 0.3759], ["Ga", 0.0, 0.0, 0.3759], ["Ga", 0.1667, 0.3333, 0.3759], ["Ga", 0.3333, 0.6667, 0.3759], ["Ga", 0.3333, 0.1667, 0.3759], ["Ga", 0.5, 0.5, 0.3759], ["Ga", 0.6667, 0.8333, 0.3759], ["Ga", 0.5, 0.0, 0.3759], ["Ga", 0.6667, 0.3333, 0.3759], ["Ga", 0.8333, 0.6667, 0.3759], ["Ga", 0.8333, 0.1667, 0.3759], ["N", 0.1667, 0.6667, 0.3623], ["N", 0.3333, 1.0, 0.3623], ["N", 0.1667, 0.1667, 0.3623], ["N", 0.3333, 0.5, 0.3623], ["N", 0.5, 0.8333, 0.3623], ["N", 0.5, 0.3333, 0.3623], ["N", 0.6667, 0.6667, 0.3623], ["N", 0.8333, 1.0, 0.3623], ["N", 0.6667, 0.1667, 0.3623], ["N", 0.8333, 0.5, 0.3623], ["N", 0.0, 0.8333, 0.3623], ["N", 1.0, 0.3333, 0.3623], ["H", 0.3333, 1.0, 0.3406], ["H", 0.1667, 0.1667, 0.3406], ["H", 0.3333, 0.5, 0.3406], ["H", 0.5, 0.8333, 0.3406], ["H", 0.6667, 0.6667, 0.3406], ["H", 0.6667, 0.1667, 0.3406], ["H", 0.8333, 0.5, 0.3406], ["H", 0.0, 0.8333, 0.3406], ["H", 1.0, 0.3333, 0.3406], ["Ga", 0.9957, 0.5022, 0.9985], ["Ga", 0.1693, 0.8368, 0.9978], ["Ga", 0.9877, 0.9972, 1.0], ["Ga", 0.1605, 0.3387, 0.0015], ["Ga", 0.3299, 0.6676, 0.001], ["Ga", 0.3217, 0.1645, 0.0004], ["Ga", 0.495, 0.5045, 0.0035], ["Ga", 0.6589, 0.8358, 0.0004], ["Ga", 0.5017, 0.0069, 0.0005], ["Ga", 0.6635, 0.3352, 0.0024], ["Ga", 0.8283, 0.6688, 0.9988], ["Ga", 0.8342, 0.1736, 0.002], ["N", 0.1657, 0.6712, 0.0129], ["N", 0.3328, 0.0035, 0.0131], ["N", 0.156, 0.1653, 0.0136], ["N", 0.3291, 0.5033, 0.0154], ["N", 0.4944, 0.8371, 0.0137], ["N", 0.4923, 0.3327, 0.0127], ["N", 0.6648, 0.6708, 0.0147], ["N", 0.8254, 0.0016, 0.0143], ["N", 0.6644, 0.1703, 0.0152], ["N", 0.8284, 0.5042, 0.0132], ["N", 0.9999, 0.8341, 0.0116], ["N", 0.9959, 0.3401, 0.0152], ["Ga", 0.1664, 0.6673, 0.0547], ["Ga", 0.3332, 0.9999, 0.055], ["Ga", 0.1649, 0.1663, 0.0552], ["Ga", 0.3323, 0.5005, 0.0563], ["Ga", 0.4996, 0.8338, 0.0554], ["Ga", 0.4988, 0.3327, 0.0554], ["Ga", 0.6676, 0.6678, 0.0557], ["Ga", 0.8324, 0.0002, 0.0556], ["Ga", 0.6665, 0.1667, 0.0561], ["Ga", 0.8338, 0.5013, 0.055], ["Ga", 0.0005, 0.8332, 0.0544], ["Ga", 0.9996, 0.3347, 0.0558], ["N", 0.0, 0.5, 0.0689], ["N", 0.1667, 0.8333, 0.0689], ["N", 0.0, 0.0, 0.0689], ["N", 0.1667, 0.3333, 0.0689], ["N", 0.3333, 0.6667, 0.0689], ["N", 0.3333, 0.1667, 0.0689], ["N", 0.5, 0.5, 0.0689], ["N", 0.6667, 0.8333, 0.0689], ["N", 0.5, 0.0, 0.0689], ["N", 0.6667, 0.3333, 0.0689], ["N", 0.8333, 0.6667, 0.0689], ["N", 0.8333, 0.1667, 0.0689], ["Ga", 0.0, 0.5, 0.1105], ["Ga", 0.1667, 0.8333, 0.1105], ["Ga", 0.0, 0.0, 0.1105], ["Ga", 0.1667, 0.3333, 0.1105], ["Ga", 0.3333, 0.6667, 0.1105], ["Ga", 0.3333, 0.1667, 0.1105], ["Ga", 0.5, 0.5, 0.1105], ["Ga", 0.6667, 0.8333, 0.1105], ["Ga", 0.5, 0.0, 0.1105], ["Ga", 0.6667, 0.3333, 0.1105], ["Ga", 0.8333, 0.6667, 0.1105], ["Ga", 0.8333, 0.1667, 0.1105], ["N", 0.1667, 0.6667, 0.1241], ["N", 0.3333, 1.0, 0.1241], ["N", 0.1667, 0.1667, 0.1241], ["N", 0.3333, 0.5, 0.1241], ["N", 0.5, 0.8333, 0.1241], ["N", 0.5, 0.3333, 0.1241], ["N", 0.6667, 0.6667, 0.1241], ["N", 0.8333, 1.0, 0.1241], ["N", 0.6667, 0.1667, 0.1241], ["N", 0.8333, 0.5, 0.1241], ["N", 0.0, 0.8333, 0.1241], ["N", 1.0, 0.3333, 0.1241], ["Ga", 0.1667, 0.6667, 0.1658], ["Ga", 0.3333, 1.0, 0.1658], ["Ga", 0.1667, 0.1667, 0.1658], ["Ga", 0.3333, 0.5, 0.1658], ["Ga", 0.5, 0.8333, 0.1658], ["Ga", 0.5, 0.3333, 0.1658], ["Ga", 0.6667, 0.6667, 0.1658], ["Ga", 0.8333, 1.0, 0.1658], ["Ga", 0.6667, 0.1667, 0.1658], ["Ga", 0.8333, 0.5, 0.1658], ["Ga", 0.0, 0.8333, 0.1658], ["Ga", 1.0, 0.3333, 0.1658], ["N", 0.0, 0.5, 0.1794], ["N", 0.1667, 0.8333, 0.1794], ["N", 0.0, 0.0, 0.1794], ["N", 0.1667, 0.3333, 0.1794], ["N", 0.3333, 0.6667, 0.1794], ["N", 0.3333, 0.1667, 0.1794], ["N", 0.5, 0.5, 0.1794], ["N", 0.6667, 0.8333, 0.1794], ["N", 0.5, 0.0, 0.1794], ["N", 0.6667, 0.3333, 0.1794], ["N", 0.8333, 0.6667, 0.1794], ["N", 0.8333, 0.1667, 0.1794], ["Ga", 0.0, 0.5, 0.221], ["Ga", 0.1667, 0.8333, 0.221], ["Ga", 0.0, 0.0, 0.221], ["Ga", 0.1667, 0.3333, 0.221], ["Ga", 0.3333, 0.6667, 0.221], ["Ga", 0.3333, 0.1667, 0.221], ["Ga", 0.5, 0.5, 0.221], ["Ga", 0.6667, 0.8333, 0.221], ["Ga", 0.5, 0.0, 0.221], ["Ga", 0.6667, 0.3333, 0.221], ["Ga", 0.8333, 0.6667, 0.221], ["Ga", 0.8333, 0.1667, 0.221], ["N", 0.1667, 0.6667, 0.2347], ["N", 0.3333, 1.0, 0.2347], ["N", 0.1667, 0.1667, 0.2347], ["N", 0.3333, 0.5, 0.2347], ["N", 0.5, 0.8333, 0.2347], ["N", 0.5, 0.3333, 0.2347], ["N", 0.6667, 0.6667, 0.2347], ["N", 0.8333, 1.0, 0.2347], ["N", 0.6667, 0.1667, 0.2347], ["N", 0.8333, 0.5, 0.2347], ["N", 0.0, 0.8333, 0.2347], ["N", 1.0, 0.3333, 0.2347], ["H", 0.3333, 1.0, 0.2564], ["H", 0.1667, 0.1667, 0.2564], ["H", 0.3333, 0.5, 0.2564], ["H", 0.5, 0.8333, 0.2564], ["H", 0.6667, 0.6667, 0.2564], ["H", 0.6667, 0.1667, 0.2564], ["H", 0.8333, 0.5, 0.2564], ["H", 0.0, 0.8333, 0.2564], ["H", 1.0, 0.3333, 0.2564], ["O", 0.8091, 0.1898, 0.6361], ["O", 0.1674, 0.3529, 0.6337], ["Y", 0.1341, 0.2138, 0.9339], ["Y", 0.1685, 0.442, 0.8335], ["O", 0.288, 0.7641, 0.689], ["Y", 0.6121, 0.0011, 0.7693], ["O", 0.7952, 0.683, 0.9594], ["O", 0.988, 0.5472, 0.8926], ["Si", 0.6918, 0.1956, 0.9504], ["O", 0.4252, 0.7992, 0.7855], ["O", 0.9735, 0.1475, 0.9013], ["O", 0.7304, 0.9027, 0.7966], ["Si", 0.4917, 0.6603, 0.9491], ["O", 0.8288, 0.2035, 0.9636], ["Si", 0.1692, 0.9817, 0.6469], ["O", 0.4261, 0.2385, 0.8052], ["Si", 0.6338, 0.7638, 0.8921], ["O", 0.2926, 0.7951, 0.9056], ["Y", 0.4968, 0.9535, 0.9172], ["O", 0.9157, 0.1342, 0.6848], ["Y", 0.9349, 0.0412, 0.7614], ["O", 0.0303, 0.9426, 0.7869], ["N", 0.4934, 0.6267, 0.9128], ["O", 0.7589, 0.7166, 0.7654], ["O", 0.103, 0.2192, 0.7397], ["O", 0.5479, 0.048, 0.961], ["O", 0.61, 0.8953, 0.8889], ["Y", 0.4824, 0.1163, 0.8308], ["O", 0.8931, 0.9389, 0.7171], ["O", 0.693, 0.186, 0.916], ["N", 0.3712, 0.3304, 0.9098], ["O", 0.3116, 0.1229, 0.6369], ["Y", 0.3343, 0.7547, 0.7346], ["O", 0.2524, 0.5321, 0.7424], ["Y", 0.0078, 0.3426, 0.6657], ["Si", 0.8673, 0.5803, 0.8785], ["Y", 0.6088, 0.4567, 0.935], ["O", 0.521, 0.4764, 0.6344], ["O", 0.4874, 0.5231, 0.9639], ["O", 0.6586, 0.1359, 0.8086], ["Si", 0.6532, 0.1586, 0.6459], ["O", 0.104, 0.9819, 0.9222], ["Y", 0.8776, 0.4347, 0.8081], ["O", 0.5247, 0.5389, 0.6927], ["O", 0.9173, 0.2023, 0.7847], ["O", 0.2017, 0.3582, 0.6879], ["Y", 0.6967, 0.7175, 0.7172], ["Y", 0.5798, 0.4802, 0.8602], ["O", 0.1526, 0.3555, 0.964], ["Si", 0.347, 0.4679, 0.8977], ["Y", 0.0533, 0.6814, 0.6733], ["Y", 0.5469, 0.6851, 0.7814], ["O", 0.036, 0.9964, 0.6361], ["N", 0.9426, 0.3126, 0.8467], ["Si", 0.7951, 0.8262, 0.9485], ["Si", 0.3529, 0.1887, 0.8904], ["O", 0.5447, 0.7534, 0.7395], ["N", 0.2706, 0.9404, 0.83], ["Y", 0.1586, 0.6065, 0.9312], ["Y", 0.9513, 0.7048, 0.7549], ["O", 0.4867, 0.2376, 0.8693], ["Si", 0.8002, 0.0122, 0.7041], ["Y", 0.8525, 0.7881, 0.8138], ["O", 0.3632, 0.4768, 0.8638], ["Y", 0.3593, 0.4889, 0.6565], ["Y", 0.9164, 0.3042, 0.892], ["Y", 0.1778, 0.0811, 0.8201], ["N", 0.856, 0.6281, 0.7076], ["O", 0.2121, 0.6505, 0.842], ["O", 0.6768, 0.3549, 0.7067], ["Y", 0.4854, 0.1518, 0.7103], ["O", 0.669, 0.8818, 0.688], ["O", 0.8598, 0.4607, 0.7532], ["O", 0.1638, 0.7601, 0.7552], ["O", 0.3645, 0.0759, 0.9147], ["O", 0.5364, 0.0131, 0.6301], ["O", 0.6011, 0.1023, 0.6777], ["Si", 0.4156, 0.3782, 0.7988], ["O", 0.9576, 0.9952, 0.8388], ["O", 0.2185, 0.8701, 0.9582], ["O", 0.1683, 0.8409, 0.6347], ["O", 0.6631, 0.3212, 0.9617], ["O", 0.1486, 0.9497, 0.6807], ["O", 0.0245, 0.5224, 0.6397], ["O", 0.2549, 0.3206, 0.8103], ["O", 0.2105, 0.1065, 0.8714], ["O", 0.9632, 0.7509, 0.8701], ["O", 0.5389, 0.5172, 0.8156], ["O", 0.3997, 0.6868, 0.6358], ["Y", 0.1819, 0.7866, 0.8672], ["O", 0.6481, 0.2997, 0.6372], ["Y", 0.341, 0.4073, 0.7261], ["Y", 0.1137, 0.124, 0.6976], ["N", 0.9734, 0.4554, 0.7025], ["O", 0.0863, 0.4968, 0.7947], ["O", 0.7966, 0.4983, 0.8475], ["O", 0.9272, 0.9673, 0.9616], ["O", 0.3316, 0.2116, 0.7121], ["Y", 0.9769, 0.9627, 0.8842], ["Si", 0.8389, 0.467, 0.7171], ["Si", 0.2361, 0.0037, 0.9401], ["O", 0.9528, 0.6621, 0.8016], ["O", 0.8425, 0.6461, 0.6409], ["O", 0.7811, 0.8242, 0.9133], ["O", 0.356, 0.6724, 0.9598], ["N", 0.725, 0.5307, 0.8983], ["N", 0.6386, 0.8111, 0.9595], ["Y", 0.6742, 0.4891, 0.6662], ["O", 0.7672, 0.0665, 0.7337], ["O", 0.2728, 0.1349, 0.9617], ["Y", 0.0389, 0.3881, 0.749], ["O", 0.4439, 0.4425, 0.7673], ["Y", 0.2119, 0.7452, 0.7998], ["Y", 0.8336, 0.1045, 0.8244], ["Y", 0.4781, 0.8598, 0.6662], ["O", 0.4666, 0.0002, 0.7398], ["O", 0.6738, 0.7191, 0.8626], ["O", 0.1928, 0.4416, 0.908], ["O", 0.0048, 0.5426, 0.9615]]}, "structure_after_r2scan": {"lattice_angstrom": [[9.567, 5.524, 0.0], [-9.567, 5.524, 0.0], [0.0, 0.0, 46.998]], "sites_fractional": [["Ga", 0.0055, 0.4993, 0.601], ["Ga", 0.1683, 0.8258, 0.5951], ["Ga", 0.0071, 0.9967, 0.5982], ["Ga", 0.1688, 0.3319, 0.5959], ["Ga", 0.3424, 0.6638, 0.598], ["Ga", 0.3329, 0.1601, 0.5983], ["Ga", 0.5043, 0.493, 0.5968], ["Ga", 0.6678, 0.8294, 0.5906], ["Ga", 0.5011, 0.9978, 0.5918], ["Ga", 0.6672, 0.3299, 0.5967], ["Ga", 0.8397, 0.6623, 0.602], ["Ga", 0.8339, 0.1687, 0.5967], ["N", 0.1733, 0.6609, 0.5841], ["N", 0.3329, 0.9956, 0.582], ["N", 0.1691, 0.164, 0.5832], ["N", 0.3405, 0.4987, 0.5829], ["N", 0.5027, 0.8305, 0.5813], ["N", 0.4995, 0.3245, 0.5832], ["N", 0.673, 0.664, 0.5845], ["N", 0.8378, 0.9999, 0.5853], ["N", 0.6697, 0.1669, 0.5815], ["N", 0.8364, 0.4967, 0.585], ["N", 0.9989, 0.8266, 0.5836], ["N", 1.0, 0.3323, 0.5836], ["Ga", 0.1671, 0.6648, 0.5425], ["Ga", 0.3321, 0.0001, 0.5412], ["Ga", 0.1675, 0.1667, 0.5421], ["Ga", 0.3343, 0.5, 0.542], ["Ga", 0.4985, 0.832, 0.5403], ["Ga", 0.4994, 0.3311, 0.542], ["Ga", 0.6681, 0.6641, 0.5419], ["Ga", 0.8361, 0.0021, 0.5418], ["Ga", 0.668, 0.1683, 0.5409], ["Ga", 0.8347, 0.5002, 0.5432], ["Ga", 0.9987, 0.8316, 0.5424], ["Ga", 0.0003, 0.3346, 0.5423], ["N", 0.0, 0.5, 0.5281], ["N", 0.1667, 0.8333, 0.5281], ["N", 0.0, 0.0, 0.5281], ["N", 0.1667, 0.3333, 0.5281], ["N", 0.3333, 0.6667, 0.5281], ["N", 0.3333, 0.1667, 0.5281], ["N", 0.5, 0.5, 0.5281], ["N", 0.6667, 0.8333, 0.5281], ["N", 0.5, 0.0, 0.5281], ["N", 0.6667, 0.3333, 0.5281], ["N", 0.8333, 0.6667, 0.5281], ["N", 0.8333, 0.1667, 0.5281], ["Ga", 0.0, 0.5, 0.4865], ["Ga", 0.1667, 0.8333, 0.4865], ["Ga", 0.0, 0.0, 0.4865], ["Ga", 0.1667, 0.3333, 0.4865], ["Ga", 0.3333, 0.6667, 0.4865], ["Ga", 0.3333, 0.1667, 0.4865], ["Ga", 0.5, 0.5, 0.4865], ["Ga", 0.6667, 0.8333, 0.4865], ["Ga", 0.5, 0.0, 0.4865], ["Ga", 0.6667, 0.3333, 0.4865], ["Ga", 0.8333, 0.6667, 0.4865], ["Ga", 0.8333, 0.1667, 0.4865], ["N", 0.1667, 0.6667, 0.4728], ["N", 0.3333, 1.0, 0.4728], ["N", 0.1667, 0.1667, 0.4728], ["N", 0.3333, 0.5, 0.4728], ["N", 0.5, 0.8333, 0.4728], ["N", 0.5, 0.3333, 0.4728], ["N", 0.6667, 0.6667, 0.4728], ["N", 0.8333, 1.0, 0.4728], ["N", 0.6667, 0.1667, 0.4728], ["N", 0.8333, 0.5, 0.4728], ["N", 0.0, 0.8333, 0.4728], ["N", 1.0, 0.3333, 0.4728], ["Ga", 0.1667, 0.6667, 0.4312], ["Ga", 0.3333, 1.0, 0.4312], ["Ga", 0.1667, 0.1667, 0.4312], ["Ga", 0.3333, 0.5, 0.4312], ["Ga", 0.5, 0.8333, 0.4312], ["Ga", 0.5, 0.3333, 0.4312], ["Ga", 0.6667, 0.6667, 0.4312], ["Ga", 0.8333, 1.0, 0.4312], ["Ga", 0.6667, 0.1667, 0.4312], ["Ga", 0.8333, 0.5, 0.4312], ["Ga", 0.0, 0.8333, 0.4312], ["Ga", 1.0, 0.3333, 0.4312], ["N", 0.0, 0.5, 0.4176], ["N", 0.1667, 0.8333, 0.4176], ["N", 0.0, 0.0, 0.4176], ["N", 0.1667, 0.3333, 0.4176], ["N", 0.3333, 0.6667, 0.4176], ["N", 0.3333, 0.1667, 0.4176], ["N", 0.5, 0.5, 0.4176], ["N", 0.6667, 0.8333, 0.4176], ["N", 0.5, 0.0, 0.4176], ["N", 0.6667, 0.3333, 0.4176], ["N", 0.8333, 0.6667, 0.4176], ["N", 0.8333, 0.1667, 0.4176], ["Ga", 0.0, 0.5, 0.3759], ["Ga", 0.1667, 0.8333, 0.3759], ["Ga", 0.0, 0.0, 0.3759], ["Ga", 0.1667, 0.3333, 0.3759], ["Ga", 0.3333, 0.6667, 0.3759], ["Ga", 0.3333, 0.1667, 0.3759], ["Ga", 0.5, 0.5, 0.3759], ["Ga", 0.6667, 0.8333, 0.3759], ["Ga", 0.5, 0.0, 0.3759], ["Ga", 0.6667, 0.3333, 0.3759], ["Ga", 0.8333, 0.6667, 0.3759], ["Ga", 0.8333, 0.1667, 0.3759], ["N", 0.1667, 0.6667, 0.3623], ["N", 0.3333, 1.0, 0.3623], ["N", 0.1667, 0.1667, 0.3623], ["N", 0.3333, 0.5, 0.3623], ["N", 0.5, 0.8333, 0.3623], ["N", 0.5, 0.3333, 0.3623], ["N", 0.6667, 0.6667, 0.3623], ["N", 0.8333, 1.0, 0.3623], ["N", 0.6667, 0.1667, 0.3623], ["N", 0.8333, 0.5, 0.3623], ["N", 0.0, 0.8333, 0.3623], ["N", 1.0, 0.3333, 0.3623], ["H", 0.3333, 1.0, 0.3406], ["H", 0.1667, 0.1667, 0.3406], ["H", 0.3333, 0.5, 0.3406], ["H", 0.5, 0.8333, 0.3406], ["H", 0.6667, 0.6667, 0.3406], ["H", 0.6667, 0.1667, 0.3406], ["H", 0.8333, 0.5, 0.3406], ["H", 0.0, 0.8333, 0.3406], ["H", 1.0, 0.3333, 0.3406], ["Ga", 0.9975, 0.5035, 0.9983], ["Ga", 0.1713, 0.8377, 0.9976], ["Ga", 0.9888, 0.9966, 0.9996], ["Ga", 0.1611, 0.3392, 0.0002], ["Ga", 0.3318, 0.6678, 0.0004], ["Ga", 0.3244, 0.1655, 0.0002], ["Ga", 0.4966, 0.5042, 0.0033], ["Ga", 0.6603, 0.8358, 0.9997], ["Ga", 0.5019, 0.006, 0.0008], ["Ga", 0.6654, 0.3338, 0.0022], ["Ga", 0.8299, 0.6688, 0.9988], ["Ga", 0.8353, 0.1732, 0.0018], ["N", 0.1684, 0.6723, 0.0128], ["N", 0.3342, 0.0044, 0.0134], ["N", 0.1575, 0.1659, 0.013], ["N", 0.3298, 0.5028, 0.0149], ["N", 0.496, 0.8365, 0.0136], ["N", 0.4949, 0.3332, 0.0128], ["N", 0.6661, 0.6711, 0.0146], ["N", 0.8266, 0.0012, 0.0141], ["N", 0.6657, 0.1696, 0.0153], ["N", 0.8296, 0.5039, 0.0132], ["N", 0.0013, 0.8341, 0.0118], ["N", 0.9974, 0.3402, 0.0149], ["Ga", 0.1669, 0.6676, 0.0545], ["Ga", 0.3333, 0.0001, 0.055], ["Ga", 0.1648, 0.1666, 0.0548], ["Ga", 0.332, 0.5003, 0.0559], ["Ga", 0.4997, 0.8336, 0.0552], ["Ga", 0.4991, 0.3328, 0.0553], ["Ga", 0.6677, 0.668, 0.0555], ["Ga", 0.8323, 0.0, 0.0553], ["Ga", 0.6667, 0.1667, 0.0561], ["Ga", 0.8338, 0.5013, 0.0549], ["Ga", 0.0006, 0.8332, 0.0543], ["Ga", 0.9999, 0.3348, 0.0555], ["N", 0.0, 0.5, 0.0689], ["N", 0.1667, 0.8333, 0.0689], ["N", 0.0, 0.0, 0.0689], ["N", 0.1667, 0.3333, 0.0689], ["N", 0.3333, 0.6667, 0.0689], ["N", 0.3333, 0.1667, 0.0689], ["N", 0.5, 0.5, 0.0689], ["N", 0.6667, 0.8333, 0.0689], ["N", 0.5, 0.0, 0.0689], ["N", 0.6667, 0.3333, 0.0689], ["N", 0.8333, 0.6667, 0.0689], ["N", 0.8333, 0.1667, 0.0689], ["Ga", 0.0, 0.5, 0.1105], ["Ga", 0.1667, 0.8333, 0.1105], ["Ga", 0.0, 0.0, 0.1105], ["Ga", 0.1667, 0.3333, 0.1105], ["Ga", 0.3333, 0.6667, 0.1105], ["Ga", 0.3333, 0.1667, 0.1105], ["Ga", 0.5, 0.5, 0.1105], ["Ga", 0.6667, 0.8333, 0.1105], ["Ga", 0.5, 0.0, 0.1105], ["Ga", 0.6667, 0.3333, 0.1105], ["Ga", 0.8333, 0.6667, 0.1105], ["Ga", 0.8333, 0.1667, 0.1105], ["N", 0.1667, 0.6667, 0.1241], ["N", 0.3333, 1.0, 0.1241], ["N", 0.1667, 0.1667, 0.1241], ["N", 0.3333, 0.5, 0.1241], ["N", 0.5, 0.8333, 0.1241], ["N", 0.5, 0.3333, 0.1241], ["N", 0.6667, 0.6667, 0.1241], ["N", 0.8333, 1.0, 0.1241], ["N", 0.6667, 0.1667, 0.1241], ["N", 0.8333, 0.5, 0.1241], ["N", 0.0, 0.8333, 0.1241], ["N", 1.0, 0.3333, 0.1241], ["Ga", 0.1667, 0.6667, 0.1658], ["Ga", 0.3333, 1.0, 0.1658], ["Ga", 0.1667, 0.1667, 0.1658], ["Ga", 0.3333, 0.5, 0.1658], ["Ga", 0.5, 0.8333, 0.1658], ["Ga", 0.5, 0.3333, 0.1658], ["Ga", 0.6667, 0.6667, 0.1658], ["Ga", 0.8333, 1.0, 0.1658], ["Ga", 0.6667, 0.1667, 0.1658], ["Ga", 0.8333, 0.5, 0.1658], ["Ga", 0.0, 0.8333, 0.1658], ["Ga", 1.0, 0.3333, 0.1658], ["N", 0.0, 0.5, 0.1794], ["N", 0.1667, 0.8333, 0.1794], ["N", 0.0, 0.0, 0.1794], ["N", 0.1667, 0.3333, 0.1794], ["N", 0.3333, 0.6667, 0.1794], ["N", 0.3333, 0.1667, 0.1794], ["N", 0.5, 0.5, 0.1794], ["N", 0.6667, 0.8333, 0.1794], ["N", 0.5, 0.0, 0.1794], ["N", 0.6667, 0.3333, 0.1794], ["N", 0.8333, 0.6667, 0.1794], ["N", 0.8333, 0.1667, 0.1794], ["Ga", 0.0, 0.5, 0.221], ["Ga", 0.1667, 0.8333, 0.221], ["Ga", 0.0, 0.0, 0.221], ["Ga", 0.1667, 0.3333, 0.221], ["Ga", 0.3333, 0.6667, 0.221], ["Ga", 0.3333, 0.1667, 0.221], ["Ga", 0.5, 0.5, 0.221], ["Ga", 0.6667, 0.8333, 0.221], ["Ga", 0.5, 0.0, 0.221], ["Ga", 0.6667, 0.3333, 0.221], ["Ga", 0.8333, 0.6667, 0.221], ["Ga", 0.8333, 0.1667, 0.221], ["N", 0.1667, 0.6667, 0.2347], ["N", 0.3333, 1.0, 0.2347], ["N", 0.1667, 0.1667, 0.2347], ["N", 0.3333, 0.5, 0.2347], ["N", 0.5, 0.8333, 0.2347], ["N", 0.5, 0.3333, 0.2347], ["N", 0.6667, 0.6667, 0.2347], ["N", 0.8333, 1.0, 0.2347], ["N", 0.6667, 0.1667, 0.2347], ["N", 0.8333, 0.5, 0.2347], ["N", 0.0, 0.8333, 0.2347], ["N", 1.0, 0.3333, 0.2347], ["H", 0.3333, 1.0, 0.2564], ["H", 0.1667, 0.1667, 0.2564], ["H", 0.3333, 0.5, 0.2564], ["H", 0.5, 0.8333, 0.2564], ["H", 0.6667, 0.6667, 0.2564], ["H", 0.6667, 0.1667, 0.2564], ["H", 0.8333, 0.5, 0.2564], ["H", 0.0, 0.8333, 0.2564], ["H", 1.0, 0.3333, 0.2564], ["O", 0.8067, 0.1823, 0.6361], ["O", 0.1731, 0.353, 0.6336], ["Y", 0.1426, 0.2173, 0.9322], ["Y", 0.1696, 0.423, 0.8334], ["O", 0.2883, 0.7416, 0.6885], ["Y", 0.6099, 0.9736, 0.7688], ["O", 0.7967, 0.6794, 0.9594], ["O", 0.9891, 0.5273, 0.8938], ["Si", 0.6894, 0.1861, 0.9503], ["O", 0.4241, 0.7749, 0.7858], ["O", 0.9773, 0.1414, 0.9009], ["O", 0.7348, 0.8845, 0.7962], ["Si", 0.4949, 0.6552, 0.9487], ["O", 0.8276, 0.1955, 0.9633], ["Si", 0.1686, 0.9704, 0.6469], ["O", 0.4287, 0.2147, 0.803], ["Si", 0.6396, 0.7587, 0.8918], ["O", 0.2922, 0.7755, 0.9066], ["Y", 0.4935, 0.9335, 0.9187], ["O", 0.9158, 0.1201, 0.6842], ["Y", 0.9385, 0.0248, 0.7611], ["O", 0.0335, 0.9266, 0.7865], ["N", 0.4998, 0.6223, 0.9124], ["O", 0.7609, 0.6996, 0.765], ["O", 0.1058, 0.2042, 0.7391], ["O", 0.5467, 0.0406, 0.9616], ["O", 0.6123, 0.8885, 0.8887], ["Y", 0.4869, 0.0982, 0.8305], ["O", 0.8953, 0.9254, 0.7165], ["O", 0.6866, 0.1711, 0.9161], ["N", 0.3847, 0.3274, 0.908], ["O", 0.3097, 0.1128, 0.6366], ["Y", 0.3337, 0.7338, 0.7346], ["O", 0.2505, 0.5124, 0.7418], ["Y", 0.009, 0.3305, 0.6661], ["Si", 0.8743, 0.5698, 0.8804], ["Y", 0.6109, 0.449, 0.9352], ["O", 0.5176, 0.4697, 0.6347], ["O", 0.4872, 0.5175, 0.9638], ["O", 0.6564, 0.1075, 0.808], ["Si", 0.6506, 0.1507, 0.6461], ["O", 0.1132, 0.9911, 0.923], ["Y", 0.8837, 0.4236, 0.81], ["O", 0.5249, 0.5264, 0.6934], ["O", 0.9247, 0.1855, 0.7845], ["O", 0.203, 0.3421, 0.6875], ["Y", 0.6996, 0.7042, 0.7177], ["Y", 0.5887, 0.4708, 0.8607], ["O", 0.1508, 0.3577, 0.9626], ["Si", 0.3591, 0.4638, 0.8965], ["Y", 0.0549, 0.668, 0.6742], ["Y", 0.5499, 0.6647, 0.782], ["O", 0.0362, 0.9873, 0.6363], ["N", 0.9386, 0.2967, 0.8457], ["Si", 0.7975, 0.8225, 0.9483], ["Si", 0.3605, 0.1813, 0.8894], ["O", 0.5477, 0.7399, 0.7406], ["N", 0.2741, 0.923, 0.8304], ["Y", 0.1566, 0.5823, 0.931], ["Y", 0.9533, 0.6879, 0.755], ["O", 0.492, 0.2263, 0.8678], ["Si", 0.8025, 0.9986, 0.7039], ["Y", 0.8577, 0.7753, 0.8135], ["O", 0.376, 0.4768, 0.8627], ["Y", 0.361, 0.4866, 0.6579], ["Y", 0.9048, 0.2855, 0.8906], ["Y", 0.1831, 0.0638, 0.8196], ["N", 0.8577, 0.6153, 0.7071], ["O", 0.2045, 0.6276, 0.8424], ["O", 0.6787, 0.3435, 0.7063], ["Y", 0.4909, 0.1419, 0.7125], ["O", 0.6696, 0.8695, 0.6879], ["O", 0.8611, 0.446, 0.7526], ["O", 0.1658, 0.7415, 0.7552], ["O", 0.3691, 0.0685, 0.9141], ["O", 0.5346, 0.0054, 0.6301], ["O", 0.5988, 0.0936, 0.6778], ["Si", 0.4224, 0.3583, 0.799], ["O", 0.9624, 0.9794, 0.8386], ["O", 0.2256, 0.8774, 0.9588], ["O", 0.1678, 0.8306, 0.6342], ["O", 0.6645, 0.3139, 0.9618], ["O", 0.1498, 0.9369, 0.6804], ["O", 0.0223, 0.5113, 0.6396], ["O", 0.2644, 0.3048, 0.8115], ["O", 0.2163, 0.101, 0.8711], ["O", 0.9728, 0.7409, 0.8733], ["O", 0.5505, 0.4944, 0.8154], ["O", 0.4082, 0.6856, 0.635], ["Y", 0.1872, 0.7714, 0.8675], ["O", 0.6449, 0.2909, 0.6369], ["Y", 0.3401, 0.3888, 0.7265], ["Y", 0.1154, 0.1109, 0.6972], ["N", 0.975, 0.4429, 0.7019], ["O", 0.0887, 0.4787, 0.7947], ["O", 0.8068, 0.4928, 0.8489], ["O", 0.9289, 0.9623, 0.9616], ["O", 0.3341, 0.1962, 0.7118], ["Y", 0.9848, 0.9559, 0.8843], ["Si", 0.8412, 0.4546, 0.7166], ["Si", 0.2456, 0.0095, 0.9403], ["O", 0.9577, 0.6482, 0.8018], ["O", 0.8365, 0.6368, 0.6404], ["O", 0.7862, 0.8201, 0.9131], ["O", 0.3602, 0.6701, 0.9594], ["N", 0.7295, 0.519, 0.8993], ["N", 0.6404, 0.8075, 0.9588], ["Y", 0.6734, 0.4795, 0.6666], ["O", 0.7705, 0.0528, 0.7337], ["O", 0.2886, 0.1453, 0.9611], ["Y", 0.0374, 0.3708, 0.7494], ["O", 0.4449, 0.4252, 0.7676], ["Y", 0.2131, 0.7269, 0.8], ["Y", 0.8358, 0.0869, 0.8236], ["Y", 0.4803, 0.8532, 0.6668], ["O", 0.4675, 0.9773, 0.7387], ["O", 0.6803, 0.7117, 0.8627], ["O", 0.2042, 0.4311, 0.9069], ["O", 0.0075, 0.5434, 0.9615]]}, "definitions": "The barrier for holes is the channel's valence edge less the insulator's, and that for electrons is the insulator's conduction edge less the channel's. By our own rule, the glass's valence edge passes over one filled level for every 20 anions, which in oxides usually puts it 0.2 to 0.7 eV under the highest, and with nitrogen can put it further. Its conduction edge passes over up to as many empty levels that are spread over fewer than ten atoms.", "run_times": ["r²SCAN and HSE06 on the channel's crystal (4 atoms): 11 s on 16 vCPUs (Intel Xeon).", "melt, quench and vibrations of the glass with PET-MAD, 6 runs (103 atoms): 1,673 to 2,345 s each on 4 vCPUs (AMD EPYC).", "r²SCAN relaxation of the glass in the DFT code, 6 runs (103 atoms): 147 to 451 s each on 16 vCPUs (AMD EPYC, Intel Xeon).", "levels of the glass in the DFT code, once with HSE06 and twice with dielectric-dependent PBE0, 6 runs (103 atoms): 207 to 325 s each on 16 vCPUs (AMD EPYC, Intel Xeon).", "melt and quench of the insulator on the channel with PET-MAD, 10 runs (287 atoms): 1,504 to 4,053 s each on 16 vCPUs (AMD EPYC).", "r²SCAN relaxation of the stack in the DFT code, 10 runs (377 atoms): 368 to 850 s each on 16 vCPUs (AMD EPYC, Intel Xeon)."]}